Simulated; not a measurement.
{"formula": "Ba2CaCeGd2Cu2Ti2O14", "space_group": "P4mm", "property": "Bader charges", "method": {"name": "r²SCAN+U (U = 3 eV on Cu and 1.4 eV on Ti), with Bader's analysis of the density", "program": "our DFT code", "known_error": "In our tests on over 100 crystals, our DFT code's and VASP's mean charges of an element differed by 0.01 e in the median, and by about 0.3 e at most, in perchlorates, where our DFT code's match a calculation with all the electrons."}, "notes": ["Sites are numbered by element in the order of the structure's list, and are given only where an element's atoms differ by 0.05 e or more.", "A Bader charge is not an oxidation state: in a salt it's usually smaller, and in an alloy it also counts how the atoms share the space.", "Our own script averages the atoms' charges, and gives any maximum of the density on a bond between two like atoms of a non-metal or metalloid to those atoms.", "The remaining notes are on the crystal's structure and ground state.", "In our tests on ten oxides and oxychlorides of divalent Cu, the gap in r²SCAN with a U missed measured ones by 0.4 eV on average, and was from 1.0 too narrow to 0.4 too wide.", "r²SCAN+U can choose the wrong magnetic order, or give one to a crystal that really has none."], "values": {"mean_charges_e": {"Ba": 1.58, "Ca": 1.6, "Ce": 2.36, "Gd": 2.14, "Cu": 1.12, "Ti": 2.36, "O": -1.31}, "charges_of_unlike_sites_e": {"Gd1": 2.17, "Gd2": 2.12, "O1": -1.31, "O2": -1.42, "O3": -1.4, "O4": -1.3, "O5": -1.29, "O6": -1.26, "O7": -1.23, "O8": -1.34, "O9": -1.34}, "mean_basin_volumes_Å3": {"Ba": 21.6, "Ca": 11.8, "Ce": 15.1, "Gd": 14.4, "Cu": 10.0, "Ti": 6.6, "O": 12.7}}, "structure": {"cell": {"a": 3.882, "c": 20.554}, "sites": [["Ba", "1a", 0, 0, 0], ["Ba", "1b", 0.5, 0.5, 0.487], ["Ca", "1a", 0, 0, 0.8113], ["Ce", "1b", 0.5, 0.5, 0.3037], ["Gd", "1a", 0, 0, 0.1782], ["Gd", "1b", 0.5, 0.5, 0.6853], ["Cu", "1a", 0, 0, 0.391], ["Cu", "1b", 0.5, 0.5, 0.0973], ["Ti", "1a", 0, 0, 0.5989], ["Ti", "1b", 0.5, 0.5, 0.8921], ["O", "1a", 0, 0, 0.5085], ["O", "1a", 0, 0, 0.6989], ["O", "1b", 0.5, 0.5, 0.7873], ["O", "1b", 0.5, 0.5, 0.982], ["O", "2c", 0.5, 0, 0.1075], ["O", "2c", 0.5, 0, 0.2473], ["O", "2c", 0.5, 0, 0.3827], ["O", "2c", 0.5, 0, 0.6078], ["O", "2c", 0.5, 0, 0.8839]], "relaxed_in": "r²SCAN+U (U = 3 eV on Cu and 1.4 eV on Ti)", "starting_structure": "a calculated one from the Materials Project"}, "ground_state": {"method": "r²SCAN+U", "program": "our DFT code", "energy_above_hull_meV_per_atom": 21, "magnetic_order": "antiferromagnetic"}, "run_times": {"this_property": ["Our DFT code, r²SCAN+U single point with Bader charges (48 atoms, 64 k-points, spin-polarised): 10 min on 16 vCPUs (Intel Xeon)."]}}